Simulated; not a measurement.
{"formula": "CoO", "space_group": "P6_3mc", "property": "refractive index and optical absorption", "method": {"name": "r²SCAN+U by independent particles, moved to HSE06's gap, without excitons, local fields, phonons or spin–orbit coupling", "program": "dft", "known_error": "We have no test on magnets, and in our tests on 54 other crystals with direct gaps over 1.2 eV, it missed the refractive index measured below the gap by 3% on average."}, "notes": ["In a magnet one shift for all transitions is crude, and those within an ion's own shell, which colour many such crystals, are missing. Its magnetic order, with its orbitals, has less symmetry than the given structure, and so adds to any difference between polarisations. Domains, or warmth, would average that part out.", "The onsets share the error of HSE06's gap. In our tests on 44 magnetic insulators of 3d metals, HSE06 missed the measured gap, mostly an edge of absorption, by 0.7 eV on average, and was usually too wide.", "The remaining notes are on the crystal's structure and ground state.", "A non-collinear magnetic order, of which none was calculated, may be lower.", "In our tests on oxides, the gap in r²SCAN with a U missed measured ones by 0.5 eV on average, and was about as often too wide as too narrow.", "r²SCAN+U can choose the wrong magnetic order, or give one to a crystal that really has none."], "caution": "Some of these results are doubtful; see the notes after them.", "structure": {"cell": {"a": 3.246, "c": 5.233}, "sites": [["Co", "2b", "1/3", "2/3", 0], ["O", "2b", "1/3", "2/3", 0.3799]], "relaxed_in": "r²SCAN+U (U = 2.3 eV on Co)", "starting_structure": "a calculated one from the Materials Project"}, "values": {"refractive_index_at_long_wavelengths": 2.02, "electronic_permittivity": 4.08, "refractive_index_at_589_nm": 2.09, "refractive_index_at_589_nm_by_polarisation": {"across c": 2.1, "along c": 2.08}, "birefringence_at_long_wavelengths": 0.023, "birefringence_at_589_nm": 0.025, "abbe_number": null, "onset_of_direct_absorption_at_1_per_μm_eV": 3.4, "onset_above_band_gap_eV": 1.17, "onset_of_direct_absorption_at_10_per_μm_eV": 4.05, "direct_absorption_at_589_nm_per_μm": 0, "efficiency_of_an_ideal_solar_cell_0.5_μm_thick_by_direct_absorption_percent": 2.6}, "measured": ["Measured on CoO (Fm-3m): electronic permittivity 5.3 (experimental column of Table I).", "Measured on CoO (Fm-3m): electronic permittivity 5.3 (295 K).", "Measured on CoO (Fm-3m): refractive index 2.3 (at 589 nm).", "Measured on CoO (B1, Fm-3m): refractive index 2.33 (at 589 nm)."], "ground_state": {"method": "r²SCAN+U", "program": "dft", "energy_above_hull_meV_per_atom": 0, "magnetic_order": "antiferromagnetic"}, "notes_on_the_results": {"notes": ["Every transition is moved up by 0.89 eV, which makes the least direct gap 2.22 eV, as in HSE06. That is also its band gap.", "The transition across r²SCAN+U's least direct gap is forbidden or nearly so: its Kane energy 2|p|²/m is under 0.01 eV. The first transition at that point whose mean Kane energy is 1 eV or more lies 1.42 eV higher.", "Direct absorption that is under 1 per μm, but can still matter in a thick piece, begins at the least direct gap of 2.22 eV.", "Some polarisation reaches 1 per μm at 3.09 eV, and at 3.57 eV all of them do, a spread of 0.47 eV. By axis, it is first reached at 3.54 eV across c and 3.09 eV along c.", "Up to 9 eV, the mean ε₂, smoothed, has peaks of 3.3 at 5.4 eV and 3.7 at 6.5 eV.", "The mean index rises by 0.0630 from 656 to 486 nm, for an Abbe number of 17.4, which doesn't count, since the crystal absorbs at or near those wavelengths.", "Sunlight (AM1.5G) offers 10.2 mA/cm² above the band gap of 2.22 eV, of which a film 500 nm thick on a mirror, with no reflection at its front, absorbs 1.5. With only the radiative loss of a perfect absorber with that gap, a film's efficiency would be 2.6%.", "The order of its spins splits polarisations that the given structure makes alike, so the spread of the onsets is unsure, and the birefringence may owe something to that order.", "The remaining notes are on the crystal's structure and ground state.", "The lowest calculated mixture of competing phases rests on the fitted energy of Co, with which that metal's compounds are usually off by 0.1 eV for each of its atoms, and seldom by over 0.3. Alloys and other metal-rich compounds of Co are left out in r²SCAN+U, and one of them might lower the mixture."]}, "run_times": {"this_property": ["HSE06 single point (16 atoms, 32 k-points, spin-polarised): 28 s on 16 vCPUs (AMD EPYC).", "r²SCAN+U single point with independent-particle optics, 2 runs (16 atoms, 288 k-points, spin-polarised): 76 s (1 k-point for the optics, 61 empty bands) and 14 min (84 empty bands) on 16 vCPUs (AMD EPYC).", "Together these used 4.3 vCPU-hours."]}}